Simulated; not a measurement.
{"formula": "Zn3V2TeO10", "space_group": "P2_1/c", "property": "infrared spectrum", "method": {"name": "r²SCAN, from the harmonic vibrations at Γ and the Born charges", "program": "dft", "known_error": "In our tests of r²SCAN on 200 measured infrared and Raman lines of 41 crystals, half of the frequencies were within 1.6% and nine in ten within 7%, soft ones worst, but no intensity was compared with a measurement."}, "notes": ["By symmetry, the optical modes are 48Ag + 48Bg, seen in Raman spectra alone; and 47Au + 46Bu, seen in infrared spectra alone.", "Only a few kinds of bond are examined in naming a mode's motion, so it may also stretch others.", "The lines are at their harmonic, transverse frequencies. Stability away from Γ wasn't calculated. Intensities are areas, averaged over directions and for a mole of the formula as it's written. A relative one has the largest as 100, and is null where symmetry forbids the line. Brackets give the direction of the field that is absorbed. Only the main shares of the kinetic energy are given.", "The values leave out spin–orbit coupling.", "The remaining notes are on the crystal's structure and ground state.", "In our tests on thirteen oxides of pentavalent V, the gap in r²SCAN was from 13% narrower than the measured one to 30% wider, and more often wider."], "caution": "Some of these results are doubtful; see the notes after them.", "values": {"infrared_active_lines": 93, "strongest_line_cm-1": 669, "its_intensity_km_per_mol": 1574, "total_intensity_km_per_mol": 13403, "highest_polar_longitudinal_frequency_cm-1": 1049, "lines": [{"frequency_cm-1": 19, "symmetry": "Ag", "relative_intensity": null, "raman_active": true, "kinetic_energy": "Zn 34%, O 27%, Te 24%"}, {"frequency_cm-1": 24, "symmetry": "Ag", "relative_intensity": null, "raman_active": true, "kinetic_energy": "Zn 35%, O 27%, Te 20%"}, {"frequency_cm-1": 28, "symmetry": "Au (∥ b)", "relative_intensity": 0, "raman_active": false, "kinetic_energy": "Zn 35%, O 26%, Te 22%"}, {"frequency_cm-1": 31, "symmetry": "Au (∥ b)", "relative_intensity": 0, "raman_active": false, "kinetic_energy": "Zn 31%, O 29%, Te 22%"}, {"frequency_cm-1": 39, "symmetry": "Bg", "relative_intensity": null, "raman_active": true, "kinetic_energy": "Zn 29%, O 29%, Te 26%"}, {"frequency_cm-1": 44, "symmetry": "Bg", "relative_intensity": null, "raman_active": true, "kinetic_energy": "Zn 37%, Te 26%, O 23%"}, {"frequency_cm-1": 44, "symmetry": "Bu (⊥ b)", "relative_intensity": 0, "raman_active": false, "kinetic_energy": "Zn 48%, O 27%, V 19%"}, {"frequency_cm-1": 52, "symmetry": "Bg", "relative_intensity": null, "raman_active": true, "kinetic_energy": "O 30%, Te 28%, Zn 27%"}, {"frequency_cm-1": 54, "symmetry": "Ag", "relative_intensity": null, "raman_active": true, "kinetic_energy": "Zn 57%, O 24%"}, {"frequency_cm-1": 58, "symmetry": "Bu (⊥ b)", "relative_intensity": 2, "raman_active": false, "kinetic_energy": "O 42%, Zn 30%, V 25%", "motion": "shifts VO₄ groups"}, {"frequency_cm-1": 59, "symmetry": "Au (∥ b)", "relative_intensity": 0, "raman_active": false, "kinetic_energy": "O 48%, Zn 23%, V 17%"}, {"frequency_cm-1": 68, "symmetry": "Bu (⊥ b)", "relative_intensity": 0, "raman_active": false, "kinetic_energy": "Zn 50%, O 30%"}, {"frequency_cm-1": 69, "symmetry": "Ag", "relative_intensity": null, "raman_active": true, "kinetic_energy": "O 41%, Zn 35%, V 19%"}, {"frequency_cm-1": 73, "symmetry": "Ag", "relative_intensity": null, "raman_active": true, "kinetic_energy": "Zn 45%, O 36%"}, {"frequency_cm-1": 74, "symmetry": "Bg", "relative_intensity": null, "raman_active": true, "kinetic_energy": "O 41%, Zn 40%"}, {"frequency_cm-1": 75, "symmetry": "Bu (⊥ b)", "relative_intensity": 1, "raman_active": false, "kinetic_energy": "Zn 45%, O 35%"}, {"frequency_cm-1": 79, "symmetry": "Au (∥ b)", "relative_intensity": 0, "raman_active": false, "kinetic_energy": "Zn 40%, O 35%"}, {"frequency_cm-1": 79, "symmetry": "Ag", "relative_intensity": null, "raman_active": true, "kinetic_energy": "O 71%"}, {"frequency_cm-1": 81, "symmetry": "Bg", "relative_intensity": null, "raman_active": true, "kinetic_energy": "O 79%", "motion": "turns VO₄ groups"}, {"frequency_cm-1": 86, "symmetry": "Bg", "relative_intensity": null, "raman_active": true, "kinetic_energy": "O 47%, Zn 33%, V 16%"}, {"frequency_cm-1": 89, "symmetry": "Ag", "relative_intensity": null, "raman_active": true, "kinetic_energy": "Zn 43%, O 34%, Te 21%"}, {"frequency_cm-1": 95, "symmetry": "Bu (⊥ b)", "relative_intensity": 1, "raman_active": false, "kinetic_energy": "Te 39%, Zn 37%, O 21%"}, {"frequency_cm-1": 101, "symmetry": "Au (∥ b)", "relative_intensity": 0, "raman_active": false, "kinetic_energy": "O 52%, Zn 33%"}, {"frequency_cm-1": 102, "symmetry": "Bg", "relative_intensity": null, "raman_active": true, "kinetic_energy": "Zn 36%, O 35%, Te 18%"}, {"frequency_cm-1": 105, "symmetry": "Bu (⊥ b)", "relative_intensity": 0, "raman_active": false, "kinetic_energy": "Zn 46%, O 44%"}, {"frequency_cm-1": 109, "symmetry": "Au (∥ b)", "relative_intensity": 1, "raman_active": false, "kinetic_energy": "Zn 50%, O 36%"}, {"frequency_cm-1": 112, "symmetry": "Ag", "relative_intensity": null, "raman_active": true, "kinetic_energy": "Zn 51%, O 25%, Te 16%"}, {"frequency_cm-1": 117, "symmetry": "Ag", "relative_intensity": null, "raman_active": true, "kinetic_energy": "O 63%, V 15%"}, {"frequency_cm-1": 119, "symmetry": "Bg", "relative_intensity": null, "raman_active": true, "kinetic_energy": "Zn 60%, O 23%"}, {"frequency_cm-1": 120, "symmetry": "Au (∥ b)", "relative_intensity": 1, "raman_active": false, "kinetic_energy": "Zn 57%, O 29%"}, {"frequency_cm-1": 120, "symmetry": "Bg", "relative_intensity": null, "raman_active": true, "kinetic_energy": "Zn 46%, O 44%"}, {"frequency_cm-1": 120, "symmetry": "Bu (⊥ b)", "relative_intensity": 14, "raman_active": false, "kinetic_energy": "O 47%, Zn 31%"}, {"frequency_cm-1": 121, "symmetry": "Ag", "relative_intensity": null, "raman_active": true, "kinetic_energy": "Zn 56%, O 20%, Te 19%"}, {"frequency_cm-1": 122, "symmetry": "Au (∥ b)", "relative_intensity": 1, "raman_active": false, "kinetic_energy": "Zn 44%, O 30%, Te 21%"}, {"frequency_cm-1": 123, "symmetry": "Bu (⊥ b)", "relative_intensity": 5, "raman_active": false, "kinetic_energy": "O 58%, Zn 23%"}, {"frequency_cm-1": 126, "symmetry": "Au (∥ b)", "relative_intensity": 0, "raman_active": false, "kinetic_energy": "O 50%, Zn 26%, Te 18%"}, {"frequency_cm-1": 127, "symmetry": "Bg", "relative_intensity": null, "raman_active": true, "kinetic_energy": "Zn 49%, O 30%, Te 16%"}, {"frequency_cm-1": 129, "symmetry": "Ag", "relative_intensity": null, "raman_active": true, "kinetic_energy": "O 64%, Zn 16%"}, {"frequency_cm-1": 134, "symmetry": "Bu (⊥ b)", "relative_intensity": 0, "raman_active": false, "kinetic_energy": "Zn 45%, O 38%"}, {"frequency_cm-1": 135, "symmetry": "Ag", "relative_intensity": null, "raman_active": true, "kinetic_energy": "O 48%, Zn 29%"}, {"frequency_cm-1": 136, "symmetry": "Bu (⊥ b)", "relative_intensity": 2, "raman_active": false, "kinetic_energy": "O 62%, Zn 16%"}, {"frequency_cm-1": 144, "symmetry": "Au (∥ b)", "relative_intensity": 3, "raman_active": false, "kinetic_energy": "O 48%, Zn 30%, Te 16%"}, {"frequency_cm-1": 144, "symmetry": "Bg", "relative_intensity": null, "raman_active": true, "kinetic_energy": "O 60%, Zn 23%"}, {"frequency_cm-1": 147, "symmetry": "Bg", "relative_intensity": null, "raman_active": true, "kinetic_energy": "Zn 53%, O 30%"}, {"frequency_cm-1": 147, "symmetry": "Au (∥ b)", "relative_intensity": 0, "raman_active": false, "kinetic_energy": "O 57%, Zn 21%"}, {"frequency_cm-1": 152, "symmetry": "Ag", "relative_intensity": null, "raman_active": true, "kinetic_energy": "Zn 60%, O 24%"}, {"frequency_cm-1": 155, "symmetry": "Bu (⊥ b)", "relative_intensity": 14, "raman_active": false, "kinetic_energy": "O 47%, Zn 25%, Te 15%"}, {"frequency_cm-1": 159, "symmetry": "Au (∥ b)", "relative_intensity": 3, "raman_active": false, "kinetic_energy": "O 56%, Zn 35%"}, {"frequency_cm-1": 160, "symmetry": "Bg", "relative_intensity": null, "raman_active": true, "kinetic_energy": "O 51%, Zn 28%, Te 16%"}, {"frequency_cm-1": 160, "symmetry": "Bu (⊥ b)", "relative_intensity": 0, "raman_active": false, "kinetic_energy": "O 48%, Zn 24%, Te 18%"}, {"frequency_cm-1": 161, "symmetry": "Ag", "relative_intensity": null, "raman_active": true, "kinetic_energy": "O 49%, Te 21%, Zn 19%"}, {"frequency_cm-1": 163, "symmetry": "Au (∥ b)", "relative_intensity": 0, "raman_active": false, "kinetic_energy": "O 45%, Zn 32%"}, {"frequency_cm-1": 170, "symmetry": "Ag", "relative_intensity": null, "raman_active": true, "kinetic_energy": "Zn 47%, O 37%"}, {"frequency_cm-1": 170, "symmetry": "Bg", "relative_intensity": null, "raman_active": true, "kinetic_energy": "O 44%, Zn 35%"}, {"frequency_cm-1": 175, "symmetry": "Bu (⊥ b)", "relative_intensity": 0, "raman_active": false, "kinetic_energy": "O 46%, Zn 38%"}, {"frequency_cm-1": 179, "symmetry": "Bg", "relative_intensity": null, "raman_active": true, "kinetic_energy": "O 44%, Zn 34%, V 21%"}, {"frequency_cm-1": 183, "symmetry": "Ag", "relative_intensity": null, "raman_active": true, "kinetic_energy": "O 38%, Zn 26%, V 23%"}, {"frequency_cm-1": 183, "symmetry": "Bu (⊥ b)", "relative_intensity": 0, "raman_active": false, "kinetic_energy": "O 55%, Zn 39%"}, {"frequency_cm-1": 186, "symmetry": "Au (∥ b)", "relative_intensity": 0, "raman_active": false, "kinetic_energy": "Zn 49%, O 40%"}, {"frequency_cm-1": 187, "symmetry": "Ag", "relative_intensity": null, "raman_active": true, "kinetic_energy": "O 60%, Zn 31%"}, {"frequency_cm-1": 192, "symmetry": "Au (∥ b)", "relative_intensity": 0, "raman_active": false, "kinetic_energy": "Zn 42%, O 34%"}, {"frequency_cm-1": 193, "symmetry": "Bg", "relative_intensity": null, "raman_active": true, "kinetic_energy": "Zn 40%, O 28%, Te 20%"}, {"frequency_cm-1": 195, "symmetry": "Bu (⊥ b)", "relative_intensity": 7, "raman_active": false, "kinetic_energy": "Zn 42%, O 40%"}, {"frequency_cm-1": 200, "symmetry": "Bg", "relative_intensity": null, "raman_active": true, "kinetic_energy": "Zn 57%, O 30%"}, {"frequency_cm-1": 201, "symmetry": "Au (∥ b)", "relative_intensity": 0, "raman_active": false, "kinetic_energy": "Zn 53%, O 31%"}, {"frequency_cm-1": 209, "symmetry": "Ag", "relative_intensity": null, "raman_active": true, "kinetic_energy": "O 44%, Zn 33%"}, {"frequency_cm-1": 213, "symmetry": "Bg", "relative_intensity": null, "raman_active": true, "kinetic_energy": "O 44%, Zn 26%, Te 19%"}, {"frequency_cm-1": 214, "symmetry": "Bu (⊥ b)", "relative_intensity": 8, "raman_active": false, "kinetic_energy": "O 57%, Zn 22%, V 17%"}, {"frequency_cm-1": 216, "symmetry": "Au (∥ b)", "relative_intensity": 0, "raman_active": false, "kinetic_energy": "O 48%, Zn 28%"}, {"frequency_cm-1": 218, "symmetry": "Bg", "relative_intensity": null, "raman_active": true, "kinetic_energy": "Zn 49%, O 34%"}, {"frequency_cm-1": 220, "symmetry": "Bu (⊥ b)", "relative_intensity": 12, "raman_active": false, "kinetic_energy": "Zn 46%, O 40%"}, {"frequency_cm-1": 221, "symmetry": "Ag", "relative_intensity": null, "raman_active": true, "kinetic_energy": "Zn 45%, O 35%"}, {"frequency_cm-1": 224, "symmetry": "Au (∥ b)", "relative_intensity": 6, "raman_active": false, "kinetic_energy": "O 51%, Zn 34%"}, {"frequency_cm-1": 225, "symmetry": "Ag", "relative_intensity": null, "raman_active": true, "kinetic_energy": "O 78%"}, {"frequency_cm-1": 227, "symmetry": "Bu (⊥ b)", "relative_intensity": 5, "raman_active": false, "kinetic_energy": "O 59%, Zn 33%"}, {"frequency_cm-1": 229, "symmetry": "Ag", "relative_intensity": null, "raman_active": true, "kinetic_energy": "Zn 52%, O 35%"}, {"frequency_cm-1": 230, "symmetry": "Bg", "relative_intensity": null, "raman_active": true, "kinetic_energy": "O 56%, Zn 31%"}, {"frequency_cm-1": 232, "symmetry": "Au (∥ b)", "relative_intensity": 1, "raman_active": false, "kinetic_energy": "Zn 51%, O 33%"}, {"frequency_cm-1": 235, "symmetry": "Bu (⊥ b)", "relative_intensity": 0, "raman_active": false, "kinetic_energy": "Zn 42%, O 40%"}, {"frequency_cm-1": 238, "symmetry": "Au (∥ b)", "relative_intensity": 1, "raman_active": false, "kinetic_energy": "O 68%"}, {"frequency_cm-1": 243, "symmetry": "Bu (⊥ b)", "relative_intensity": 0, "raman_active": false, "kinetic_energy": "O 73%"}, {"frequency_cm-1": 245, "symmetry": "Bg", "relative_intensity": null, "raman_active": true, "kinetic_energy": "O 50%, Zn 36%"}, {"frequency_cm-1": 249, "symmetry": "Ag", "relative_intensity": null, "raman_active": true, "kinetic_energy": "O 47%, Zn 38%"}, {"frequency_cm-1": 250, "symmetry": "Au (∥ b)", "relative_intensity": 0, "raman_active": false, "kinetic_energy": "Zn 46%, O 36%"}, {"frequency_cm-1": 252, "symmetry": "Bu (⊥ b)", "relative_intensity": 0, "raman_active": false, "kinetic_energy": "Zn 49%, O 32%, Te 16%"}, {"frequency_cm-1": 259, "symmetry": "Au (∥ b)", "relative_intensity": 3, "raman_active": false, "kinetic_energy": "O 64%, V 23%"}, {"frequency_cm-1": 261, "symmetry": "Bg", "relative_intensity": null, "raman_active": true, "kinetic_energy": "O 47%, Zn 33%"}, {"frequency_cm-1": 262, "symmetry": "Bg", "relative_intensity": null, "raman_active": true, "kinetic_energy": "O 69%, V 20%"}, {"frequency_cm-1": 263, "symmetry": "Ag", "relative_intensity": null, "raman_active": true, "kinetic_energy": "O 55%, Zn 31%"}, {"frequency_cm-1": 294, "symmetry": "Au (∥ b)", "relative_intensity": 5, "raman_active": false, "kinetic_energy": "O 80%", "motion": "bends VO₄ groups"}, {"frequency_cm-1": 294, "symmetry": "Bu (⊥ b)", "relative_intensity": 1, "raman_active": false, "kinetic_energy": "O 91%", "motion": "bends VO₄ groups"}, {"frequency_cm-1": 294, "symmetry": "Ag", "relative_intensity": null, "raman_active": true, "kinetic_energy": "O 91%", "motion": "bends VO₄ groups"}, {"frequency_cm-1": 298, "symmetry": "Bu (⊥ b)", "relative_intensity": 4, "raman_active": false, "kinetic_energy": "O 83%", "motion": "bends VO₄ groups"}, {"frequency_cm-1": 300, "symmetry": "Bg", "relative_intensity": null, "raman_active": true, "kinetic_energy": "O 86%", "motion": "bends VO₄ groups"}, {"frequency_cm-1": 302, "symmetry": "Ag", "relative_intensity": null, "raman_active": true, "kinetic_energy": "O 87%", "motion": "bends VO₄ groups"}, {"frequency_cm-1": 306, "symmetry": "Au (∥ b)", "relative_intensity": 0, "raman_active": false, "kinetic_energy": "O 77%", "motion": "bends VO₄ groups"}, {"frequency_cm-1": 308, "symmetry": "Bg", "relative_intensity": null, "raman_active": true, "kinetic_energy": "O 79%", "motion": "bends VO₄ groups"}, {"frequency_cm-1": 312, "symmetry": "Ag", "relative_intensity": null, "raman_active": true, "kinetic_energy": "O 87%", "motion": "bends VO₄ groups"}, {"frequency_cm-1": 313, "symmetry": "Bu (⊥ b)", "relative_intensity": 6, "raman_active": false, "kinetic_energy": "O 85%", "motion": "bends VO₄ groups"}, {"frequency_cm-1": 315, "symmetry": "Bu (⊥ b)", "relative_intensity": 5, "raman_active": false, "kinetic_energy": "O 68%, V 21%"}, {"frequency_cm-1": 315, "symmetry": "Ag", "relative_intensity": null, "raman_active": true, "kinetic_energy": "O 67%, V 25%"}, {"frequency_cm-1": 318, "symmetry": "Au (∥ b)", "relative_intensity": 5, "raman_active": false, "kinetic_energy": "O 85%"}, {"frequency_cm-1": 319, "symmetry": "Bg", "relative_intensity": null, "raman_active": true, "kinetic_energy": "O 85%"}, {"frequency_cm-1": 335, "symmetry": "Au (∥ b)", "relative_intensity": 12, "raman_active": false, "kinetic_energy": "O 67%, V 20%"}, {"frequency_cm-1": 341, "symmetry": "Bg", "relative_intensity": null, "raman_active": true, "kinetic_energy": "O 64%, V 24%", "motion": "bends VO₄ groups"}, {"frequency_cm-1": 344, "symmetry": "Bu (⊥ b)", "relative_intensity": 2, "raman_active": false, "kinetic_energy": "O 74%, V 19%", "motion": "bends VO₄ groups"}, {"frequency_cm-1": 346, "symmetry": "Au (∥ b)", "relative_intensity": 4, "raman_active": false, "kinetic_energy": "O 71%, V 15%", "motion": "bends VO₄ groups"}, {"frequency_cm-1": 348, "symmetry": "Ag", "relative_intensity": null, "raman_active": true, "kinetic_energy": "O 80%"}, {"frequency_cm-1": 350, "symmetry": "Bu (⊥ b)", "relative_intensity": 3, "raman_active": false, "kinetic_energy": "O 81%"}, {"frequency_cm-1": 350, "symmetry": "Au (∥ b)", "relative_intensity": 10, "raman_active": false, "kinetic_energy": "O 63%, V 25%", "motion": "bends VO₄ groups"}, {"frequency_cm-1": 354, "symmetry": "Ag", "relative_intensity": null, "raman_active": true, "kinetic_energy": "O 74%, V 20%", "motion": "bends VO₄ groups"}, {"frequency_cm-1": 354, "symmetry": "Bg", "relative_intensity": null, "raman_active": true, "kinetic_energy": "O 70%, V 27%", "motion": "bends VO₄ groups"}, {"frequency_cm-1": 360, "symmetry": "Bg", "relative_intensity": null, "raman_active": true, "kinetic_energy": "O 61%, V 23%"}, {"frequency_cm-1": 360, "symmetry": "Ag", "relative_intensity": null, "raman_active": true, "kinetic_energy": "O 58%, V 24%"}, {"frequency_cm-1": 361, "symmetry": "Bu (⊥ b)", "relative_intensity": 5, "raman_active": false, "kinetic_energy": "O 45%, V 31%, Zn 20%"}, {"frequency_cm-1": 370, "symmetry": "Au (∥ b)", "relative_intensity": 2, "raman_active": false, "kinetic_energy": "O 74%, V 23%", "motion": "bends VO₄ groups"}, {"frequency_cm-1": 372, "symmetry": "Bg", "relative_intensity": null, "raman_active": true, "kinetic_energy": "O 74%, V 23%", "motion": "bends VO₄ groups"}, {"frequency_cm-1": 373, "symmetry": "Bu (⊥ b)", "relative_intensity": 9, "raman_active": false, "kinetic_energy": "O 72%, V 21%", "motion": "bends VO₄ groups"}, {"frequency_cm-1": 373, "symmetry": "Ag", "relative_intensity": null, "raman_active": true, "kinetic_energy": "O 72%, V 21%", "motion": "bends VO₄ groups"}, {"frequency_cm-1": 387, "symmetry": "Ag", "relative_intensity": null, "raman_active": true, "kinetic_energy": "O 80%", "motion": "bends VO₄ groups"}, {"frequency_cm-1": 390, "symmetry": "Bu (⊥ b)", "relative_intensity": 0, "raman_active": false, "kinetic_energy": "O 80%", "motion": "bends VO₄ groups"}, {"frequency_cm-1": 391, "symmetry": "Bg", "relative_intensity": null, "raman_active": true, "kinetic_energy": "O 81%", "motion": "bends VO₄ groups"}, {"frequency_cm-1": 393, "symmetry": "Au (∥ b)", "relative_intensity": 12, "raman_active": false, "kinetic_energy": "O 75%, V 17%", "motion": "bends VO₄ groups"}, {"frequency_cm-1": 396, "symmetry": "Au (∥ b)", "relative_intensity": 9, "raman_active": false, "kinetic_energy": "O 85%", "motion": "bends VO₄ groups"}, {"frequency_cm-1": 398, "symmetry": "Ag", "relative_intensity": null, "raman_active": true, "kinetic_energy": "O 82%", "motion": "bends VO₄ groups"}, {"frequency_cm-1": 400, "symmetry": "Bu (⊥ b)", "relative_intensity": 2, "raman_active": false, "kinetic_energy": "O 81%", "motion": "bends VO₄ groups"}, {"frequency_cm-1": 414, "symmetry": "Bg", "relative_intensity": null, "raman_active": true, "kinetic_energy": "O 88%"}, {"frequency_cm-1": 427, "symmetry": "Bu (⊥ b)", "relative_intensity": 29, "raman_active": false, "kinetic_energy": "O 88%", "motion": "bends VO₄ groups"}, {"frequency_cm-1": 427, "symmetry": "Ag", "relative_intensity": null, "raman_active": true, "kinetic_energy": "O 88%", "motion": "bends VO₄ groups"}, {"frequency_cm-1": 435, "symmetry": "Au (∥ b)", "relative_intensity": 3, "raman_active": false, "kinetic_energy": "O 93%", "motion": "bends VO₄ groups"}, {"frequency_cm-1": 439, "symmetry": "Bg", "relative_intensity": null, "raman_active": true, "kinetic_energy": "O 93%", "motion": "bends VO₄ groups"}, {"frequency_cm-1": 453, "symmetry": "Au (∥ b)", "relative_intensity": 0, "raman_active": false, "kinetic_energy": "O 92%", "motion": "bends VO₄ groups"}, {"frequency_cm-1": 453, "symmetry": "Bg", "relative_intensity": null, "raman_active": true, "kinetic_energy": "O 92%", "motion": "bends VO₄ groups"}, {"frequency_cm-1": 463, "symmetry": "Bu (⊥ b)", "relative_intensity": 1, "raman_active": false, "kinetic_energy": "O 92%", "motion": "bends VO₄ groups"}, {"frequency_cm-1": 464, "symmetry": "Ag", "relative_intensity": null, "raman_active": true, "kinetic_energy": "O 92%", "motion": "bends VO₄ groups"}, {"frequency_cm-1": 471, "symmetry": "Au (∥ b)", "relative_intensity": 4, "raman_active": false, "kinetic_energy": "O 92%", "motion": "bends VO₄ groups"}, {"frequency_cm-1": 473, "symmetry": "Bg", "relative_intensity": null, "raman_active": true, "kinetic_energy": "O 93%", "motion": "bends VO₄ groups"}, {"frequency_cm-1": 479, "symmetry": "Au (∥ b)", "relative_intensity": 4, "raman_active": false, "kinetic_energy": "O 92%", "motion": "bends VO₄ groups"}, {"frequency_cm-1": 480, "symmetry": "Ag", "relative_intensity": null, "raman_active": true, "kinetic_energy": "O 89%", "motion": "bends VO₄ groups"}, {"frequency_cm-1": 481, "symmetry": "Bu (⊥ b)", "relative_intensity": 3, "raman_active": false, "kinetic_energy": "O 89%", "motion": "bends VO₄ groups"}, {"frequency_cm-1": 481, "symmetry": "Bg", "relative_intensity": null, "raman_active": true, "kinetic_energy": "O 91%", "motion": "bends VO₄ groups"}, {"frequency_cm-1": 508, "symmetry": "Au (∥ b)", "relative_intensity": 13, "raman_active": false, "kinetic_energy": "O 86%", "motion": "stretches Zn–O"}, {"frequency_cm-1": 515, "symmetry": "Bu (⊥ b)", "relative_intensity": 24, "raman_active": false, "kinetic_energy": "O 90%", "motion": "stretches Zn–O"}, {"frequency_cm-1": 515, "symmetry": "Ag", "relative_intensity": null, "raman_active": true, "kinetic_energy": "O 91%", "motion": "stretches Zn–O"}, {"frequency_cm-1": 516, "symmetry": "Bg", "relative_intensity": null, "raman_active": true, "kinetic_energy": "O 91%", "motion": "stretches Zn–O"}, {"frequency_cm-1": 539, "symmetry": "Au (∥ b)", "relative_intensity": 18, "raman_active": false, "kinetic_energy": "O 94%", "motion": "stretches Zn–O"}, {"frequency_cm-1": 551, "symmetry": "Ag", "relative_intensity": null, "raman_active": true, "kinetic_energy": "O 92%", "motion": "stretches Zn–O"}, {"frequency_cm-1": 552, "symmetry": "Bg", "relative_intensity": null, "raman_active": true, "kinetic_energy": "O 92%", "motion": "stretches Zn–O"}, {"frequency_cm-1": 555, "symmetry": "Bu (⊥ b)", "relative_intensity": 16, "raman_active": false, "kinetic_energy": "O 93%", "motion": "stretches Zn–O"}, {"frequency_cm-1": 663, "symmetry": "Au (∥ b)", "relative_intensity": 28, "raman_active": false, "kinetic_energy": "O 76%, V 21%", "motion": "stretches V–O antisymmetrically"}, {"frequency_cm-1": 669, "symmetry": "Bu (⊥ b)", "relative_intensity": 100, "raman_active": false, "kinetic_energy": "O 76%, V 20%", "motion": "stretches V–O antisymmetrically"}, {"frequency_cm-1": 669, "symmetry": "Ag", "relative_intensity": null, "raman_active": true, "kinetic_energy": "O 76%, V 20%", "motion": "stretches V–O antisymmetrically"}, {"frequency_cm-1": 671, "symmetry": "Bg", "relative_intensity": null, "raman_active": true, "kinetic_energy": "O 74%, V 23%", "motion": "stretches V–O antisymmetrically"}, {"frequency_cm-1": 680, "symmetry": "Bu (⊥ b)", "relative_intensity": 17, "raman_active": false, "kinetic_energy": "O 79%, V 18%", "motion": "stretches V–O antisymmetrically"}, {"frequency_cm-1": 680, "symmetry": "Ag", "relative_intensity": null, "raman_active": true, "kinetic_energy": "O 79%, V 19%", "motion": "stretches V–O antisymmetrically"}, {"frequency_cm-1": 684, "symmetry": "Au (∥ b)", "relative_intensity": 6, "raman_active": false, "kinetic_energy": "O 79%, V 18%", "motion": "stretches V–O antisymmetrically"}, {"frequency_cm-1": 684, "symmetry": "Bg", "relative_intensity": null, "raman_active": true, "kinetic_energy": "O 82%"}, {"frequency_cm-1": 687, "symmetry": "Au (∥ b)", "relative_intensity": 30, "raman_active": false, "kinetic_energy": "O 87%", "motion": "stretches Te–O"}, {"frequency_cm-1": 712, "symmetry": "Bg", "relative_intensity": null, "raman_active": true, "kinetic_energy": "O 85%", "motion": "stretches Te–O"}, {"frequency_cm-1": 712, "symmetry": "Ag", "relative_intensity": null, "raman_active": true, "kinetic_energy": "O 85%", "motion": "stretches Te–O"}, {"frequency_cm-1": 713, "symmetry": "Bu (⊥ b)", "relative_intensity": 17, "raman_active": false, "kinetic_energy": "O 85%", "motion": "stretches Te–O"}, {"frequency_cm-1": 752, "symmetry": "Ag", "relative_intensity": null, "raman_active": true, "kinetic_energy": "O 70%, V 29%", "motion": "stretches V–O antisymmetrically"}, {"frequency_cm-1": 753, "symmetry": "Bu (⊥ b)", "relative_intensity": 57, "raman_active": false, "kinetic_energy": "O 69%, V 29%", "motion": "stretches V–O antisymmetrically"}, {"frequency_cm-1": 757, "symmetry": "Bg", "relative_intensity": null, "raman_active": true, "kinetic_energy": "O 86%", "motion": "stretches Te–O"}, {"frequency_cm-1": 758, "symmetry": "Au (∥ b)", "relative_intensity": 0, "raman_active": false, "kinetic_energy": "O 87%", "motion": "stretches Te–O"}, {"frequency_cm-1": 765, "symmetry": "Ag", "relative_intensity": null, "raman_active": true, "kinetic_energy": "O 80%, V 18%", "motion": "stretches V–O antisymmetrically"}, {"frequency_cm-1": 765, "symmetry": "Bu (⊥ b)", "relative_intensity": 49, "raman_active": false, "kinetic_energy": "O 81%, V 17%", "motion": "stretches V–O antisymmetrically"}, {"frequency_cm-1": 773, "symmetry": "Au (∥ b)", "relative_intensity": 24, "raman_active": false, "kinetic_energy": "O 73%, V 26%", "motion": "stretches V–O antisymmetrically"}, {"frequency_cm-1": 785, "symmetry": "Bg", "relative_intensity": null, "raman_active": true, "kinetic_energy": "O 72%, V 27%", "motion": "stretches V–O antisymmetrically"}, {"frequency_cm-1": 798, "symmetry": "Au (∥ b)", "relative_intensity": 5, "raman_active": false, "kinetic_energy": "O 75%, V 25%", "motion": "stretches V–O antisymmetrically"}, {"frequency_cm-1": 803, "symmetry": "Ag", "relative_intensity": null, "raman_active": true, "kinetic_energy": "O 75%, V 24%", "motion": "stretches V–O antisymmetrically"}, {"frequency_cm-1": 803, "symmetry": "Bg", "relative_intensity": null, "raman_active": true, "kinetic_energy": "O 75%, V 24%", "motion": "stretches V–O antisymmetrically"}, {"frequency_cm-1": 803, "symmetry": "Bu (⊥ b)", "relative_intensity": 55, "raman_active": false, "kinetic_energy": "O 75%, V 24%", "motion": "stretches V–O antisymmetrically"}, {"frequency_cm-1": 840, "symmetry": "Au (∥ b)", "relative_intensity": 22, "raman_active": false, "kinetic_energy": "O 80%, V 19%", "motion": "stretches V–O"}, {"frequency_cm-1": 854, "symmetry": "Bg", "relative_intensity": null, "raman_active": true, "kinetic_energy": "O 86%", "motion": "stretches V–O"}, {"frequency_cm-1": 867, "symmetry": "Ag", "relative_intensity": null, "raman_active": true, "kinetic_energy": "O 88%", "motion": "stretches V–O"}, {"frequency_cm-1": 867, "symmetry": "Bu (⊥ b)", "relative_intensity": 6, "raman_active": false, "kinetic_energy": "O 88%", "motion": "stretches V–O"}, {"frequency_cm-1": 872, "symmetry": "Bg", "relative_intensity": null, "raman_active": true, "kinetic_energy": "O 79%, V 21%", "motion": "stretches V–O"}, {"frequency_cm-1": 872, "symmetry": "Ag", "relative_intensity": null, "raman_active": true, "kinetic_energy": "O 79%, V 21%", "motion": "stretches V–O"}, {"frequency_cm-1": 885, "symmetry": "Au (∥ b)", "relative_intensity": 1, "raman_active": false, "kinetic_energy": "O 85%", "motion": "stretches V–O"}, {"frequency_cm-1": 886, "symmetry": "Bu (⊥ b)", "relative_intensity": 27, "raman_active": false, "kinetic_energy": "O 87%", "motion": "stretches V–O"}, {"frequency_cm-1": 933, "symmetry": "Au (∥ b)", "relative_intensity": 47, "raman_active": false, "kinetic_energy": "O 81%, V 19%", "motion": "stretches V–O"}, {"frequency_cm-1": 955, "symmetry": "Ag", "relative_intensity": null, "raman_active": true, "kinetic_energy": "O 78%, V 22%", "motion": "stretches V–O antisymmetrically"}, {"frequency_cm-1": 955, "symmetry": "Bu (⊥ b)", "relative_intensity": 19, "raman_active": false, "kinetic_energy": "O 78%, V 22%", "motion": "stretches V–O antisymmetrically"}, {"frequency_cm-1": 961, "symmetry": "Bg", "relative_intensity": null, "raman_active": true, "kinetic_energy": "O 76%, V 23%", "motion": "stretches V–O antisymmetrically"}, {"frequency_cm-1": 965, "symmetry": "Ag", "relative_intensity": null, "raman_active": true, "kinetic_energy": "O 81%, V 19%", "motion": "stretches V–O"}, {"frequency_cm-1": 966, "symmetry": "Bg", "relative_intensity": null, "raman_active": true, "kinetic_energy": "O 81%, V 19%", "motion": "stretches V–O"}, {"frequency_cm-1": 1024, "symmetry": "Au (∥ b)", "relative_intensity": 28, "raman_active": false, "kinetic_energy": "O 77%, V 22%", "motion": "stretches V–O antisymmetrically"}, {"frequency_cm-1": 1048, "symmetry": "Bu (⊥ b)", "relative_intensity": 1, "raman_active": false, "kinetic_energy": "O 77%, V 23%", "motion": "stretches V–O antisymmetrically"}]}, "structure": {"cell": {"a": 5.247, "b": 30.438, "c": 5.499, "beta": 98.67}, "sites": [["Zn", "4e", 0.0793, 0.2267, 0.2163], ["Zn", "4e", 0.1933, 0.0581, 0.3541], ["Zn", "4e", 0.2776, 0.6297, 0.2309], ["V", "4e", 0.2533, 0.5551, 0.7808], ["V", "4e", 0.4273, 0.7055, 0.7702], ["Te", "4e", 0.1724, 0.1311, 0.9272], ["O", "4e", 0.0146, 0.1641, 0.1588], ["O", "4e", 0.105, 0.5848, 0.5147], ["O", "4e", 0.1162, 0.5789, 0.0171], ["O", "4e", 0.1848, 0.5018, 0.7608], ["O", "4e", 0.1851, 0.7397, 0.6426], ["O", "4e", 0.3023, 0.2309, 0.5665], ["O", "4e", 0.3154, 0.6683, 0.9473], ["O", "4e", 0.3858, 0.0996, 0.1724], ["O", "4e", 0.4283, 0.0646, 0.6703], ["O", "4e", 0.4695, 0.1761, 0.9772]], "relaxed_in": "r²SCAN", "starting_structure": "a calculated one from the Materials Project"}, "ground_state": {"method": "r²SCAN", "program": "dft", "energy_above_hull_meV_per_atom": 0, "magnetic_order": "none"}, "notes_on_the_results": {"notes": ["The Born charges, as means over directions and each element's atoms, are 2.55 for Zn, 3.90 for V, 4.20 for Te and −1.97 for O. A line's dipole needn't follow from the mean Born charges, since their principal values run from 2.05 to 3.06 for Zn, from 3.00 to 4.52 for V, from 2.57 to 6.22 for Te and from −4.77 to −0.62 for O.", "The lowest vibration at Γ, at 19 cm⁻¹, is too near zero to tell whether the crystal would distort."]}, "run_times": {"this_property": ["r²SCAN DFPT Γ-point phonons, permittivity and Born charges with their ground state (64 atoms, 20 k-points, further k-points of its own for the field's response): 11 min on 16 vCPUs (AMD EPYC)."]}}